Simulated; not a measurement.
{"series": "on bare Ta(110): MCl₅ dissociates at its bond to Cl", "what_changes": "the central atom M", "about": "These values are gathered from the members' own records, and the series may have further members that aren't given here. A pair of members is compared in the methods that have both. The methods disagree on it if two put it in opposite orders, each by more than any stated margin, and it's otherwise too close to tell if one is within that margin. Signs are counted likewise. A percentage is null where the mean size is within the margin. Agreement between methods doesn't show that they're right.", "quantities": [{"quantity": "the adsorption energy, in eV", "methods_and_checks": ["Plane-wave PAW DFT on slabs in the DFT code, with no zero-point terms. A learned potential proposed the structures, r²SCAN+rVV10 converged them, and any other method is a single point on those. This sort of step missed our check against measurements. Against 10 barriers from the gas to the dissociation of H₂, CH₄ and NH₃ on elemental metals, derived from experiments, r²SCAN+rVV10 was off by 0.34 eV on average (55% of their mean size), and too low in 9. Of 24 differences over 0.3 eV between those cases, r²SCAN+rVV10 had the right sign in 24, and was off by 0.26 eV (35%) on average. Most of the references are for a rigid face, where ours relaxes. That of H₂ on Ru is on the way in from the gas, where ours is a later saddle. No precursor was checked. RPBE has no dispersion term, so can put a state that dispersion binds, as it does a large adsorbed molecule, far too high. The methods' agreement is therefore also counted without it."], "members": [{"member": "Mo", "note": "Its own record lists a doubt.", "r²SCAN+rVV10": -8.87, "rev-vdW-DF2": -7.77, "RPBE": -5.58}, {"member": "Ta", "note": "Its own record lists a doubt.", "r²SCAN+rVV10": -5.72, "rev-vdW-DF2": -4.74, "RPBE": -2.51}, {"member": "W", "note": "Its own record lists a doubt.", "r²SCAN+rVV10": -7.94, "rev-vdW-DF2": -6.91, "RPBE": -4.67}], "agreement": {"margin": 0.03, "all methods but RPBE": {"on_each_member's_sign": {"agree": 3, "disagree": 0}, "on_each_pair's_order": {"agree": 3, "disagree": 0}}, "all methods": {"on_each_member's_sign": {"agree": 3, "disagree": 0}, "on_each_pair's_order": {"agree": 3, "disagree": 0}}, "rev-vdW-DF2 against r²SCAN+rVV10": {"on_each_member's_sign": {"agree": 3, "disagree": 0}, "on_each_pair's_order": {"agree": 3, "disagree": 0}, "mean_difference": 1.04, "mean_absolute_difference_as_percent_of_the_mean_size": 13.8, "mean_absolute_difference_in_changes_between_members_as_percent_of_their_mean_size": 3.8}, "RPBE against r²SCAN+rVV10": {"on_each_member's_sign": {"agree": 3, "disagree": 0}, "on_each_pair's_order": {"agree": 3, "disagree": 0}, "mean_difference": 3.26, "mean_absolute_difference_as_percent_of_the_mean_size": 43.4, "mean_absolute_difference_in_changes_between_members_as_percent_of_their_mean_size": 2.5}}}, {"quantity": "the reaction energy, in eV", "methods_and_checks": ["Plane-wave PAW DFT on slabs in the DFT code, with no zero-point terms. A learned potential proposed the structures, r²SCAN+rVV10 converged them, and any other method is a single point on those. This sort of step missed our check against measurements. Against 10 barriers from the gas to the dissociation of H₂, CH₄ and NH₃ on elemental metals, derived from experiments, r²SCAN+rVV10 was off by 0.34 eV on average (55% of their mean size), and too low in 9. Of 24 differences over 0.3 eV between those cases, r²SCAN+rVV10 had the right sign in 24, and was off by 0.26 eV (35%) on average. Most of the references are for a rigid face, where ours relaxes. That of H₂ on Ru is on the way in from the gas, where ours is a later saddle. No precursor was checked. RPBE has no dispersion term, so can put a state that dispersion binds, as it does a large adsorbed molecule, far too high. The methods' agreement is therefore also counted without it."], "members": [{"member": "Mo", "note": "Its own record lists a doubt.", "r²SCAN+rVV10": -9.95, "rev-vdW-DF2": -8.72, "RPBE": -6.32}, {"member": "Ta", "note": "Its own record lists a doubt.", "r²SCAN+rVV10": -6.19, "rev-vdW-DF2": -5.34, "RPBE": -3.34}, {"member": "W", "note": "Its own record lists a doubt.", "r²SCAN+rVV10": -8.78, "rev-vdW-DF2": -7.65, "RPBE": -5.19}], "agreement": {"margin": 0.03, "all methods but RPBE": {"on_each_member's_sign": {"agree": 3, "disagree": 0}, "on_each_pair's_order": {"agree": 3, "disagree": 0}}, "all methods": {"on_each_member's_sign": {"agree": 3, "disagree": 0}, "on_each_pair's_order": {"agree": 3, "disagree": 0}}, "rev-vdW-DF2 against r²SCAN+rVV10": {"on_each_member's_sign": {"agree": 3, "disagree": 0}, "on_each_pair's_order": {"agree": 3, "disagree": 0}, "mean_difference": 1.07, "mean_absolute_difference_as_percent_of_the_mean_size": 12.9, "mean_absolute_difference_in_changes_between_members_as_percent_of_their_mean_size": 10.1}, "RPBE against r²SCAN+rVV10": {"on_each_member's_sign": {"agree": 3, "disagree": 0}, "on_each_pair's_order": {"agree": 3, "disagree": 0}, "mean_difference": 3.36, "mean_absolute_difference_as_percent_of_the_mean_size": 40.4, "mean_absolute_difference_in_changes_between_members_as_percent_of_their_mean_size": 20.7}}}]}